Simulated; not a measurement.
{"formula": "Sr3IrGe3", "space_group": "Cmcm", "property": "electric field gradients and quadrupole couplings", "method": {"name": "r²SCAN", "program": "dft", "known_error": "These runs use's own PAW data, which differ from the ground state's."}, "notes": ["The gradients are for atoms at rest. Vzz is the tensor's principal value of largest size. A coupling is the size of eQVzz/h, for the isotope's tabulated quadrupole moment Q (Stone, IAEA, INDC(NDS)-0833, 2021). A site's number counts its element's sites in the structure's order.", "Spin–orbit coupling is left out, which can move the gradients at and beside Ir. In our tests it moved some heavy elements' by next to nothing, and Bi's in Bi₂Se₃ by over half."], "caution": "Some of these results are doubtful; see the notes after them.", "values": {"sites": {"Sr1": {"Vzz_1e21_V_per_m2": -2.64, "asymmetry": 0.28, "isotope": "87Sr", "quadrupole_coupling_size_MHz": 19.5, "highest_NQR_line_MHz": 3.22}, "Sr2": {"Vzz_1e21_V_per_m2": -4.32, "asymmetry": 0.24, "isotope": "87Sr", "quadrupole_coupling_size_MHz": 31.9, "highest_NQR_line_MHz": 5.28}, "Ir": {"Vzz_1e21_V_per_m2": 17.7, "asymmetry": 0.71, "Vzz_axis": "at 89° to its shortest bond (to Ge)", "isotope": "191Ir", "quadrupole_coupling_size_MHz": 350, "highest_NQR_line_MHz": 189}, "Ge1": {"Vzz_1e21_V_per_m2": -17.3, "asymmetry": 0.46, "isotope": "73Ge", "quadrupole_coupling_size_MHz": 81.8, "highest_NQR_line_MHz": 13.4}, "Ge2": {"Vzz_1e21_V_per_m2": 12.5, "asymmetry": 0.5, "isotope": "73Ge", "quadrupole_coupling_size_MHz": 59.4, "highest_NQR_line_MHz": 9.7}}}, "structure": {"cell": {"a": 4.356, "b": 11.321, "c": 14.09}, "sites": [["Sr", "4c", 0, 0.0125, 0.25], ["Sr", "8f", 0, 0.2712, 0.6014], ["Ir", "4a", 0, 0, 0], ["Ge", "4c", 0, 0.3088, 0.25], ["Ge", "8f", 0, 0.4411, 0.0859]], "relaxed_in": "r²SCAN", "starting_structure": "a calculated one from the Alexandria database"}, "ground_state": {"method": "r²SCAN", "program": "dft", "energy_above_hull_meV_per_atom": 90, "magnetic_order": "none"}, "notes_on_the_results": {"notes": ["By Löwdin's projections in the DFT code, Ir's d orbitals hold 8.08 electrons, and dxy + dx²−y² − (dxz + dyz)/2 − dz² is −0.29, with z along the axis of Vzz. These counts move charge from anions to cations, so they compare only between sites with like neighbours, and to about 0.03 electron. A positive imbalance makes Vzz more positive, but uneven p orbitals, which aren't counted, often outweigh it.", "The gradient at Ir is less sure than the known error says.", "At Sr1, Sr2, Ge1 and Ge2, a coarser mesh of k-points may change the gradient by up to a quarter, or by 0.04 × 10²¹ V/m² where it is small."]}, "run_times": {"this_property": ["r²SCAN single point with electric field gradients (14 atoms, 640 k-points): 90 s on 4 vCPUs (Intel Xeon).", "r²SCAN single point with electric field gradients on a coarser k-mesh as a check (14 atoms, 288 k-points): 75 s on 4 vCPUs (Intel Xeon).", "r²SCAN single point (14 atoms, 288 k-points): 23 s on 16 vCPUs (Intel Xeon).", "Together these used 17 vCPU-minutes."]}}